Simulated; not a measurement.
{"formula": "TiNiSn", "space_group": "F-43m", "property": "the elastic constants, and the bulk, shear and Young's moduli, in a hybrid", "method": {"name": "small strains in a hybrid, starting from the crystal as relaxed in HSEsol", "program": "dft", "run_in": "HSEsol", "as_run": ["The DFT code strained the relaxed crystal in HSEsol. Its stresses are corrected for a coarse k-mesh by runs of r²SCAN."], "in_general": "The crystal is strained slightly along each independent direction, in the hybrid that relaxed it and its own magnetic order. Each cell's atoms are relaxed on a coarse k-mesh, and r²SCAN's change of stress on a fine one corrects for that, except in a magnetic or correlated insulator, or where a strain nearly closes r²SCAN's gap. The moduli are Hill's means at 0 K. The DFT code relaxes the crystal and each strained cell's atoms, and gives the stresses. Our own scripts combine them and fit the constants."}, "notes": ["The DFT code strained the relaxed crystal in HSEsol. Its stresses are corrected for a coarse k-mesh by runs of r²SCAN."], "structure": {"cell": {"a": 5.832}, "sites": [["Ti", "4a", 0, 0, 0], ["Ni", "4c", 0.25, 0.25, 0.25], ["Sn", "4b", 0.5, 0.5, 0.5]], "relaxed_in": "HSEsol", "starting_structure": "a calculated one from the Materials Project"}, "values": {"bulk_modulus_in_GPa": 152, "shear_modulus_in_GPa": 82, "Young's_modulus_in_GPa": 208}, "notes_on_the_results": {"notes": ["Elastic constants in GPa (atoms relaxed under strains of about 1%): C₁₁ = 266, C₁₂ = 94.4, C₄₄ = 79.1.", "A polycrystal, by Hill's mean: bulk modulus 152 GPa, shear modulus 81.8 GPa, Young's modulus 208 GPa, Poisson's ratio 0.27.", "Held at the hybrid's lattice and not its own, and with its atoms relaxed, r²SCAN gives a bulk modulus of 162 GPa and a shear modulus of 83.5 GPa."]}, "run_times": {"this_calculation": ["r²SCAN relaxation in a fixed cell for the elastic constants, 3 runs (3 atoms, 1,024 k-points): from 9 s (1 step) to 61 s (4 steps) on 4 vCPUs (Intel Xeon), summing to 2.1 min.", "HSEsol relaxation in a fixed cell for the elastic constants, 2 runs (3 atoms, 6×6×6 k-mesh, 3 steps): 42 to 44 s each on 16 vCPUs (AMD EPYC).", "r²SCAN single point for the elastic constants, 4 runs (3 atoms): from 6 s (6×6×6 k-mesh) to 17 s (1,024 k-points) on 4 vCPUs (Intel Xeon), summing to 45 s.", "Together these used 34 vCPU-minutes."]}}